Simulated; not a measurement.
{"formula": "Fe3OF5", "space_group": "C2/m", "property": "relaxed structure and formation energy", "method": {"name": "r²SCAN+U (U = 2.5 eV on Fe)", "program": "dft", "known_error": "On oxides and halides with a U in our tests, it missed measured formation enthalpies by 0.03 eV per atom and volumes by 1% on average. Its competing phases and elements may have used any of our builds. Put on one zero, their energies agreed within 0.13 meV per atom in nine of ten, but about one magnetic run in fifty ended in another state."}, "notes": ["A learned potential took the relaxation's first steps, and DFT finished it. No distortion of lower symmetry was looked for, except any that an order of spins or orbitals brings, so the crystal may be unstable against one.", "The hull is built from a list of measured and predicted phases of these elements, in the same method. Most of those were relaxed by a learned potential and then loosely by DFT, which in a few left the potential's cell as it was.", "The energies of the metals with a U, and of O₂, F₂ and Cl₂, each have a shift that is fitted to measured formation enthalpies.", "In our tests on fluorides of Cr and Co, the method favoured the metal's higher valence by about 0.2 eV per metal atom, which bears on the energy above the hull.", "A label such as Fe1 counts that element's sites, in the structure's order.", "The formation energy is relative to Fe's fitted energy, O₂'s fitted energy and F₂'s fitted energy.", "In our tests on five chlorides and bromides, the gap in r²SCAN with a U was up to 1.5 eV too narrow. We have tested no fluoride, whose gap may be several eV too narrow.", "r²SCAN+U can choose the wrong magnetic order, or give one to a crystal that really has none."], "caution": "Some of these results are doubtful; see the notes after them.", "values": {"formation_energy_eV_per_atom": -2.383, "energy_above_hull_meV_per_atom": 14, "band_gap_eV": 1.05, "gap_is_direct": false, "least_direct_gap_eV": 1.64, "density_g_per_cm3": 4.37, "volume_Å3_per_atom": 11.77, "magnetic_order": "ferrimagnetic", "kind_of_order_is_decided_in_this_method": true, "net_moment_μB_per_formula_unit": 1.0, "dimensions_of_bonding": 3, "is_polar": false, "nearest_neighbours_Å": {"Fe–O": 1.91, "Fe–F": 1.96}, "neighbours": {"Fe1 and Fe2": "6 F at 1.96 to 2.17 Å [FeF₆ octahedron, uneven bonds, angles 73 to 107°]", "Fe3": "1 O at 1.91 Å and 5 F (1 at 2.06 and 4 at 2.13 Å) [FeOF₅ octahedron, angles 81 to 98°]", "Fe4": "2 O at 1.91 Å and 4 F (2 at 2.00, 1 at 2.07 and 1 at 2.10 Å) [FeO₂F₄ octahedron, angles 76 to 103°]", "O": "3 Fe at 1.91 Å", "F1, F2 and F4": "3 Fe at 1.96 to 2.17 Å", "F3": "3 Fe (1 at 2.06, 1 at 2.07 and 1 at 2.17 Å)"}, "shortest_distances_of_other_pairs_Å": {"Fe–Fe": 2.82}, "lowest_mixture_of_other_formulas": [{"formula": "FeF2", "space_group": "P4_2/mnm", "share_of_atoms": 0.667, "formation_energy_eV_per_atom": -2.537, "structure_is_from": "the Materials Project"}, {"formula": "Fe2O3", "space_group": "R-3c", "share_of_atoms": 0.185, "formation_energy_eV_per_atom": -1.703, "structure_is_from": "the Materials Project"}, {"formula": "FeF3", "space_group": "R-3c", "share_of_atoms": 0.148, "formation_energy_eV_per_atom": -2.638, "structure_is_from": "the Materials Project"}], "energy_above_that_mixture_meV_per_atom": 14}, "structure": {"cell": {"a": 9.174, "b": 6.738, "c": 7.283, "beta": 109.76}, "sites": [["Fe", "2a", 0, 0, 0], ["Fe", "2c", 0, 0, 0.5], ["Fe", "4i", 0.338, 0, 0.8255], ["Fe", "4i", 0.3562, 0, 0.3468], ["O", "4i", 0.4292, 0, 0.6251], ["F", "4g", 0, 0.2913, 0], ["F", "4i", 0.12, 0, 0.3131], ["F", "4i", 0.2463, 0, 0.047], ["F", "8j", 0.1598, 0.2041, 0.6789]], "relaxed_in": "r²SCAN+U (U = 2.5 eV on Fe)", "before_relaxation": {"source": "a calculated one from the Alexandria database", "space_group": "C2/m", "cell": {"a": 9.313, "b": 6.852, "c": 7.434, "beta": 110.48}, "sites": [["Fe", "2a", 0, 0, 0], ["Fe", "2c", 0, 0, 0.5], ["Fe", "4i", 0.3378, 0, 0.8286], ["Fe", "4i", 0.3547, 0, 0.3478], ["O", "4i", 0.4316, 0, 0.624], ["F", "4g", 0, 0.2919, 0], ["F", "4i", 0.12, 0, 0.3117], ["F", "4i", 0.2458, 0, 0.0496], ["F", "8j", 0.1604, 0.2033, 0.6774]]}}, "notes_on_the_results": {"notes": ["Through their 6 F, Fe1 and Fe2 each share edges with 2 Fe, and corners with 8 Fe (Fe–F–Fe 121 to 134°). Through its 1 O and 5 F, Fe3 shares edges with 2 Fe, and corners with 8 Fe (Fe–O/F–Fe 124 to 136°). Through its 2 O and 4 F, Fe4 shares edges with 2 Fe, and corners with 8 Fe (Fe–O/F–Fe 125 to 136°).", "Another structure of this formula, one from the Materials Project in space group Pmn2_1, lies 9 meV per atom above the crystal.", "Occupations of the d shells' natural orbitals, out of 1 for each spin, with U = 2.5 eV on Fe: Fe1, majority 1.00 × 4, 0.99 and minority 0.99, 0.10, 0.05, 0.03 × 2; Fe2, majority 1.00 × 3, 0.99 × 2 and minority 1.00, 0.09, 0.06, 0.03 × 2; Fe3, majority 1.00 × 2, 0.99 × 2, 0.98 and minority 1.00, 0.12, 0.06, 0.04 × 2; Fe4, majority 1.00 × 3, 0.99 × 2 and minority 0.28, 0.18, 0.11, 0.10, 0.09.", "The electrons with a U may settle in several states, and this is the lowest that a search found in this cell.", "The band gap runs from the top of the valence bands at the zone-boundary point k = (0, 0, 0.5) in the majority spin to the bottom of the conduction bands at the zone-boundary point k = (0, 0, 0.5) in the other. The least direct gap within one spin lies at the zone-boundary point k = (0.5, 0.5, 0). Here k is in the reciprocal axes of the conventional cell."]}, "run_times": {"relaxation_and_ground_state": ["The learned potential PET-OMat, first guess at the structure, which DFT may not use (18 atoms): 10 s on 4 vCPUs (AMD EPYC).", "r²SCAN+U single point, 26 runs (18 atoms): from 10 s (60 k-points, light settings) to 60 s (60 k-points, spin-polarised, light settings) on 4 vCPUs, summing to 17 min.", "r²SCAN+U single point, 23 runs (spin-polarised): from 8 s (36 atoms, 30 k-points, light settings) to 32 s (18 atoms, 240 k-points) on 16 vCPUs (AMD EPYC), summing to 6.5 min.", "r²SCAN+U search for the lowest filling of the orbitals, 2 runs (18 atoms, 16 k-points, spin-polarised, light settings): 32 s to 5.8 min each on 4 vCPUs (Intel Xeon).", "r²SCAN+U relaxation, 3 runs (spin-polarised, 6 steps): from 17 s (18 atoms, 48 k-points) to 28 s (36 atoms, 24 k-points) on 16 vCPUs (AMD EPYC), summing to 72 s.", "r²SCAN+U single point with band energies, 2 runs (18 atoms, 192 k-points, spin-polarised): 24 s (bands at 40 k-points) and 25 s (bands at 103 k-points) on 16 vCPUs (AMD EPYC).", "Together these used 3.8 vCPU-hours."]}}